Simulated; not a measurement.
{"formula": "Sc2Ga3", "space_group": "Cmcm", "property": "relaxed structure and formation energy", "method": {"name": "r²SCAN", "program": "dft", "known_error": "On alloys and other crystals with few anions or none in our tests, it missed measured formation enthalpies by 0.05 eV per atom and volumes by 1.5% on average. Its competing phases and elements may have used any of our builds. Put on one zero, their energies agreed within 0.13 meV per atom in nine of ten, but about one magnetic run in fifty ended in another state."}, "notes": ["A learned potential took the relaxation's first steps, and DFT finished it. No distortion of lower symmetry was looked for, except any that an order of spins or orbitals brings, so the crystal may be unstable against one.", "The hull is built from a list of measured and predicted phases of these elements, in the same method. Most of those were relaxed by a learned potential and then loosely by DFT, which in a few left the potential's cell as it was.", "In our tests the cohesive energies of 22 transition metals missed by 0.4 eV per atom on average, and a compound carries its elements' errors in proportion.", "The states at the Fermi level are averaged over about 0.1 eV.", "A label such as Sc1 counts that element's sites, in the structure's order.", "The formation energy is relative to hcp Sc (ferromagnetic in r²SCAN, unlike the real metal; the moments lower that metal by about 40 meV per Sc atom) and α-Ga.", "r²SCAN can give a metal moments that are too large, or that the real one lacks, and can choose the wrong order."], "structure": {"cell": {"a": 3.424, "b": 25.554, "c": 4.181}, "sites": [["Sc", "4c", 0, 0.0731, 0.25], ["Sc", "4c", 0, 0.7888, 0.25], ["Ga", "4c", 0, 0.3797, 0.25], ["Ga", "4c", 0, 0.4756, 0.25], ["Ga", "4c", 0, 0.6758, 0.25]], "relaxed_in": "r²SCAN", "before_relaxation": {"source": "a calculated one from the Alexandria database", "space_group": "Cmcm", "cell": {"a": 3.34, "b": 25.947, "c": 4.274}, "sites": [["Sc", "4c", 0, 0.0731, 0.25], ["Sc", "4c", 0, 0.7877, 0.25], ["Ga", "4c", 0, 0.3793, 0.25], ["Ga", "4c", 0, 0.4754, 0.25], ["Ga", "4c", 0, 0.6766, 0.25]]}}, "values": {"formation_energy_eV_per_atom": -0.631, "energy_above_hull_meV_per_atom": 29, "cohesive_energy_eV_per_atom": 3.95, "band_gap_eV": 0.0, "states_at_fermi_level_per_eV_per_atom": 0.45, "unenhanced_sommerfeld_coefficient_mJ_per_K2_per_mol_of_atoms": 1.06, "density_g_per_cm3": 5.43, "volume_Å3_per_atom": 18.29, "magnetic_order": "ferromagnetic", "kind_of_order_is_decided_in_this_method": true, "net_moment_μB_per_formula_unit": 0.51, "dimensions_of_bonding": 3, "is_polar": false, "nearest_neighbours_Å": {"Ga–Ga": 2.44, "Sc–Ga": 2.85}, "neighbours": {"Sc1": "12 Ga at 2.96 to 3.13 Å and 2 Sc at 3.42 Å", "Sc2": "7 Ga (4 at 2.85 and 3 at 2.89 Å) and 6 Sc (4 at 3.35 and 2 at 3.42 Å)", "Ga1": "3 Ga (1 at 2.45 and 2 at 2.53 Å) and 6 Sc (2 at 2.89 and 4 at 2.96 Å)", "Ga2": "3 Ga (2 at 2.44 and 1 at 2.45 Å) and 6 Sc (4 at 2.97 and 2 at 3.02 Å)", "Ga3": "2 Ga at 2.53 Å (112° apart) and 7 Sc (4 at 2.85, 1 at 2.89 and 2 at 3.13 Å)"}, "lowest_mixture_of_other_formulas": [{"formula": "Sc3Ga5", "space_group": "Pnma", "share_of_atoms": 0.8, "formation_energy_eV_per_atom": -0.655, "structure_is_from": "the Materials Project"}, {"formula": "ScGa", "space_group": "Cmcm", "share_of_atoms": 0.2, "formation_energy_eV_per_atom": -0.683, "structure_is_from": "the Materials Project"}], "energy_above_that_mixture_meV_per_atom": 29}, "notes_on_the_results": {"notes": ["Another structure of this formula, one from OQMD in space group Fdd2, lies 11 meV per atom below the crystal. That structure has a formation energy of −0.642 eV per atom and 18.3 Å³ per atom, and is listed with 10 atoms in its primitive cell. On its own mesh of k-points, that structure's gap is zero in r²SCAN."]}, "run_times": {"relaxation_and_ground_state": ["The learned potential PET-MAD, first guess at the structure, which DFT may not use (10 atoms): 9 s on 4 vCPUs (AMD EPYC).", "r²SCAN single point, 5 runs (10 atoms): from 13 s (200 k-points, light settings) to 33 s (200 k-points, spin-polarised, light settings) on 4 vCPUs, summing to 94 s.", "r²SCAN single point, 11 runs (spin-polarised): from 13 s (10 atoms, 432 k-points, light settings) to 1.9 min (40 atoms, 108 k-points, light settings) on 16 vCPUs (AMD EPYC), summing to 5.8 min.", "r²SCAN relaxation, 3 runs (spin-polarised): from 32 s (10 atoms, 405 k-points, 6 steps) to 61 s (20 atoms, 360 k-points, 4 steps) on 16 vCPUs (AMD EPYC), summing to 2.3 min.", "r²SCAN single point with band energies (10 atoms, 720 k-points, bands at 239 k-points, spin-polarised): 25 s on 16 vCPUs (AMD EPYC).", "Together these used 2.4 vCPU-hours."]}}